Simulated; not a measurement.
{"formula": "Nd4O4Se3", "space_group": "Amm2", "property": "band gap under pressure", "method": {"name": "r²SCAN, from cells of slightly less and more volume with the shape and atoms relaxed, at 0 K", "program": "our DFT code", "known_error": "In our tests of r²SCAN on nine mostly stiff crystals without moments, the gap's dE/d ln V was on average 1.0 eV from the measured one and its dE/dP 7 meV per GPa, though a soft crystal's error per GPa can be many times that; none of those tests used our PAW files with 4f in the core."}, "notes": ["With 4f held in the core, the band edges are those of the other electrons, and the real crystal may have a 4f level between them.", "The remaining notes are on the crystal's structure and ground state.", "Nd is calculated as trivalent, with its 4f electrons held in the core, so their moment and levels are left out. Its PAW file is pslibrary's, regenerated with an added f projector that was set by agreement with VASP.", "The gap in r²SCAN is typically 20 to 30% too narrow, by our tests."], "structure": {"cell": {"a": 8.494, "b": 4.016, "c": 12.955}, "sites": [["Nd", "2a", 0, 0, 0], ["Nd", "2b", 0.5, 0, 0.017], ["Nd", "4c", 0.2367, 0, 0.6827], ["O", "2a", 0, 0, 0.5875], ["O", "2b", 0.5, 0, 0.6151], ["O", "4c", 0.244, 0, 0.087], ["Se", "2a", 0, 0, 0.3112], ["Se", "4c", 0.3541, 0, 0.3551]], "relaxed_in": "r²SCAN", "starting_structure": "a measured one from the Crystallography Open Database"}, "values": {"gap_slope_with_pressure_meV_per_GPa": 14.0, "gap_slope_with_log_volume_eV": -1.22, "least_direct_gap_slope_with_log_volume_eV": -1.22, "hydrostatic_bulk_modulus_GPa": 87.2}, "ground_state": {"method": "r²SCAN", "program": "our DFT code", "energy_above_hull_meV_per_atom": 0, "band_gap_eV": 1.73, "magnetic_order_without_4f_moments": "none"}, "notes_on_the_results": {"notes": ["With 2% less and more volume (steps of 0.02 in ln V), and the shape and atoms relaxed, the pressure changes by +1.82 and −1.67 GPa, which is a bulk modulus of 87.2 GPa. Each 1% of volume changes a by 0.33%, b by 0.24% and c by 0.43%.", "The r²SCAN gap changes by +25 meV when squeezed and by −24 meV when stretched, so dE/d ln V is −1.22 eV and dE/dP is 14.0 meV per GPa.", "The gap stays direct, so the least direct gap has nearly the same slope."]}, "run_times": {"this_property": ["Our DFT code, r²SCAN relaxation in a fixed cell, 6 runs (11 atoms, 162 k-points): from 17 s (4 steps) to 30 s (5 steps) on 16 vCPUs (AMD EPYC), summing to 2.1 min.", "Our DFT code, r²SCAN single point with band energies, 3 runs (11 atoms, 48 k-points): from 21 s (bands at 30 k-points) to 26 s (bands at 29 k-points) on 4 vCPUs (AMD EPYC), summing to 73 s.", "Together these used 39 vCPU-minutes."]}}